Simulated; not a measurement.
{"formula": "YTaGe", "space_group": "I4/mmm", "property": "electric field gradients and quadrupole couplings", "method": {"name": "r²SCAN", "program": "dft", "known_error": "In our tests on 74 crystals, none a known magnet or with a U, 83 quadrupole couplings lay typically 10% from the measured ones, but small ones can be far off, and in four salts with nearly degenerate d orbitals Fe's Mössbauer splittings were mostly 1.6 to 3 times too large."}, "notes": ["The gradients are for atoms at rest. Vzz is the tensor's principal value of largest size. A coupling is the size of eQVzz/h, for the isotope's tabulated quadrupole moment Q (Stone, IAEA, INDC(NDS)-0833, 2021).", "Spin–orbit coupling is left out, which can move the gradients at and beside Ta. In our tests it moved some heavy elements' by next to nothing, and Bi's in Bi₂Se₃ by over half.", "The gradients are those of the magnetic state, whose order, uneven filling of the orbitals or slight distortion can give a site a gradient or an asymmetry that the structure's symmetry forbids. Where it makes a site's atoms differ, the largest is given. An NQR line leaves out the hyperfine field of that order, which would split it.", "The remaining notes are on the crystal's structure and ground state.", "r²SCAN can give a metal moments that are too large, or that the real one lacks, and can choose the wrong order."], "caution": "Some of these results are doubtful; see the notes after them.", "values": {"sites": {"Y": {"Vzz_1e21_V_per_m2": -3.3, "asymmetry": 0.0}, "Ta": {"Vzz_1e21_V_per_m2": 8.22, "asymmetry": 0.68, "isotope": "181Ta", "quadrupole_coupling_size_MHz": 630, "highest_NQR_line_MHz": 128}, "Ge": {"Vzz_1e21_V_per_m2": -0.32, "asymmetry": 0.0, "Vzz_axis": "along c", "isotope": "73Ge", "quadrupole_coupling_size_MHz": 1.53, "highest_NQR_line_MHz": 0.255}}}, "structure": {"cell": {"a": 4.001, "c": 15.821}, "sites": [["Y", "4e", 0, 0, 0.1752], ["Ta", "4c", 0, 0.5, 0], ["Ge", "4e", 0, 0, 0.3771]], "relaxed_in": "r²SCAN", "starting_structure": "a calculated one from the Alexandria database"}, "ground_state": {"method": "r²SCAN", "program": "dft", "energy_above_hull_meV_per_atom": 37, "magnetic_order": "antiferromagnetic"}, "notes_on_the_results": {"notes": ["By Löwdin's projections, Ge's p orbital along the axis of Vzz holds 1.12 electrons, and the two across it 1.08 each on average. These counts move charge from anions to cations, so they compare only between sites with like neighbours, and to about 0.03 electron. In our tests an imbalance of under 0.2 electron followed the gradient poorly.", "At Y and Ta, a coarser mesh of k-points may change the gradient by up to a quarter, or by 0.04 × 10²¹ V/m² where it is small.", "The remaining notes are on the crystal's structure and ground state.", "Another structure of this formula, one from OQMD in space group P4/nmm, lies 32 meV per atom below the crystal."]}, "run_times": {"this_property": ["r²SCAN single point with electric field gradients, 2 runs (12 atoms, spin-polarised): 37 s (726 k-points) and 39 s (392 k-points) on 16 vCPUs (Intel Xeon).", "r²SCAN single point (12 atoms, 392 k-points, spin-polarised): 31 s on 16 vCPUs (Intel Xeon).", "Together these used 29 vCPU-minutes."]}}